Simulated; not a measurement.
{"formula": "La2Mn2Co15", "space_group": "R-3m", "property": "Bader charges", "method": {"name": "r²SCAN, with Bader's analysis of the density", "program": "our DFT code", "known_error": "In our tests on over 100 crystals, our DFT code's and VASP's mean charges of an element differed by 0.01 e in the median, and by about 0.3 e at most, in perchlorates, where our DFT code's match a calculation with all the electrons."}, "notes": ["Sites are numbered by element in the order of the structure's list, and are given only where an element's atoms differ by 0.05 e or more.", "A Bader charge is not an oxidation state: in a salt it's usually smaller, and in an alloy it also counts how the atoms share the space.", "Our own script averages the atoms' charges, and gives any maximum of the density on a bond between two like atoms of a non-metal or metalloid to those atoms.", "Electrons between the atoms, as in an electride, count as an atom's unless the density has a maximum there.", "The remaining notes are on the crystal's structure and ground state.", "r²SCAN puts the magnetic metals Cr, Fe and Co too low in energy beside many of their compounds, so one that has been made can seem unstable, most of all where that element is among its competing phases.", "r²SCAN can give a metal moments that are too large, or that the real one lacks, and can choose the wrong order."], "structure": {"cell": {"a": 8.479, "c": 12.3}, "sites": [["La", "6c", 0, 0, 0.3506], ["Mn", "6c", 0, 0, 0.1041], ["Co", "9d", 0.5, 0, 0.5], ["Co", "18f", 0.2796, 0, 0], ["Co", "18h", 0.1656, 0.8344, 0.1806]], "relaxed_in": "r²SCAN", "starting_structure": "a calculated one from the Alexandria database"}, "values": {"mean_charges_e": {"La": 1.39, "Mn": 0.51, "Co": -0.25}, "charges_of_unlike_sites_e": {"Co1": -0.31, "Co2": -0.2, "Co3": -0.28}, "mean_basin_volumes_Å3": {"La": 19.3, "Mn": 11.2, "Co": 12.9}}, "ground_state": {"method": "r²SCAN", "program": "our DFT code", "energy_above_hull_meV_per_atom": 40, "magnetic_order": "ferromagnetic"}, "run_times": {"this_property": ["Our DFT code, r²SCAN single point with Bader charges (19 atoms, 400 k-points, spin-polarised): 98 s on 16 vCPUs (Intel Xeon)."]}}